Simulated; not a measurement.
{"material": "amorphous Ga₀.₈Si₀.₂O₁.₁₆N₀.₂₉ on GaAs", "family": "amorphous insulators on silicon, germanium and other cubic channels", "design": {"channel": "GaAs", "host": "Ga", "guest": "Si", "share": 0.2, "nitrogen": 0.2}, "what": "one cell of amorphous Ga₀.₈Si₀.₂O₁.₁₆N₀.₂₉", "formula": "Ga41N15O59Si10", "method": "Quenched from the melt with the learned potential PET-MAD, which also gave the vibrations, and relaxed with its cell in r²SCAN (our DFT code). The gap with vibrations is from one snapshot, so its difference from the gap at rest is noisy. A gap is at Γ. It passes over one filled level for every 20 anions, and up to as many empty ones that are spread over fewer than ten atoms. The optical permittivity is from r²SCAN in VASP.", "check_against_measurements": {"summary": "This method failed its check, against internal photoemission from one group on 12 channels and photoemission from seven groups on silicon. Between channels, a change in the insulator's conduction edge over the channel's valence edge was 0.68 eV off (root mean square), where 0.5 was allowed and predicting no change gives 0.70. A change of insulator was 0.69 eV off for electrons, against 0.64, and 0.87 for holes, against 0.92. Without silica, both were about twice as far off as predicting no change. Against internal photoemission, the conduction edges of insulators other than silica lay 0.5 eV too low on silicon, on average, and 0.5 eV too high on germanium. Barriers for holes were 0.7 eV too high on average, and Al₂O₃'s and HfO₂'s on silicon 0.9 to 2.3 eV too high. Nine of the alloy channels weren't compared, SiGe among them. The channel's gap, which the barrier for electrons subtracts, is unchecked, as are the density, the permittivity and the bonds.", "properties": {}}, "caveats": ["By our own rule, a cell is partly crystallised if its cations' strongest Bragg peak is over half a perfect crystal's. Glassy ones have 0.15 to 0.4 of it, and some lie between.", "The hybrid's gaps of these glasses can miss those of real films by about 2 eV either way. Silica's is 9.9 eV against a measured 8.9 (Afanas'ev and Stesmans, 2000)."], "quench_ps": 13.8, "partly_crystallised": false, "density_g_cm3": 4.024, "optical_permittivity_zz": 3.195, "gap_ev": {"r2scan": 2.273, "hse06": 3.271, "dielectric_dependent_pbe0": 4.576, "dielectric_dependent_pbe0_with_vibrations": 4.236}, "cations": {"Ga": {"anions_around": 4.122, "median_bond_angstrom": 1.895}, "Si": {"anions_around": 4.0, "median_bond_angstrom": 1.645}}, "largest_force_left_ev_angstrom": 0.015, "structure_from_learned_potential": {"lattice_angstrom": [[12.15, 0.0, 0.0], [0.0, 12.15, 0.0], [0.0, 0.0, 12.15]], "sites_fractional": [["O", 0.6372, 0.8768, 0.9111], ["O", 0.8761, 0.2887, 0.2872], ["Si", 0.3076, 0.013, 0.8157], ["O", 0.8753, 0.8264, 0.1892], ["Ga", 0.8043, 0.596, 0.3493], ["O", 0.2957, 0.2914, 0.5349], ["O", 0.6822, 0.3263, 0.1574], ["Ga", 0.9065, 0.5604, 0.9981], ["Ga", 0.2227, 0.7168, 0.5572], ["O", 0.5149, 0.3674, 0.5396], ["O", 0.5239, 0.7439, 0.5222], ["O", 0.687, 0.8885, 0.5549], ["Ga", 0.8276, 0.5126, 0.6022], ["Ga", 0.9278, 0.3644, 0.1727], ["O", 0.1939, 0.3205, 0.9623], ["Ga", 0.8668, 0.1566, 0.0218], ["O", 0.6578, 0.1703, 0.3065], ["Si", 0.0279, 0.0838, 0.6356], ["O", 0.6823, 0.5043, 0.5791], ["Ga", 0.1484, 0.3246, 0.5841], ["O", 0.2516, 0.6165, 0.1742], ["O", 0.7009, 0.2265, 0.7113], ["O", 0.9007, 0.6003, 0.6984], ["Ga", 0.8903, 0.7241, 0.7956], ["N", 0.0102, 0.4918, 0.9018], ["O", 0.8971, 0.8633, 0.5469], ["Ga", 0.7129, 0.3942, 0.0219], ["O", 0.4889, 0.3865, 0.2154], ["N", 0.119, 0.3738, 0.4408], ["O", 0.0614, 0.4336, 0.1441], ["O", 0.0076, 0.2739, 0.8513], ["Ga", 0.7834, 0.8625, 0.4367], ["Ga", 0.8118, 0.9413, 0.6482], ["O", 0.4027, 0.0149, 0.9192], ["O", 0.2439, 0.6584, 0.9478], ["O", 0.7495, 0.1263, 0.1141], ["Ga", 0.2983, 0.9232, 0.0044], ["Ga", 0.8308, 0.3603, 0.4078], ["O", 0.7818, 0.2844, 0.9449], ["N", 0.0512, 0.0059, 0.7536], ["Ga", 0.8239, 0.2328, 0.6281], ["O", 0.2498, 0.6635, 0.6993], ["Ga", 0.5839, 0.1215, 0.7008], ["Si", 0.4289, 0.7863, 0.4317], ["N", 0.2599, 0.8767, 0.8431], ["O", 0.8425, 0.6907, 0.9435], ["Ga", 0.265, 0.3474, 0.3903], ["N", 0.3121, 0.707, 0.437], ["Ga", 0.341, 0.6936, 0.0689], ["O", 0.836, 0.4625, 0.0867], ["Ga", 0.1269, 0.8623, 0.752], ["O", 0.6783, 0.3872, 0.3955], ["Ga", 0.0521, 0.5113, 0.4403], ["Ga", 0.9874, 0.4007, 0.7726], ["O", 0.4933, 0.7658, 0.3161], ["O", 0.996, 0.8868, 0.9816], ["O", 0.6856, 0.0039, 0.7298], ["O", 0.3094, 0.4731, 0.3128], ["O", 0.4018, 0.2619, 0.9327], ["N", 0.0195, 0.6551, 0.0661], ["O", 0.1048, 0.4442, 0.6846], ["Ga", 0.2546, 0.6174, 0.3333], ["Ga", 0.9408, 0.9779, 0.8656], ["O", 0.647, 0.738, 0.7119], ["O", 0.8179, 0.2255, 0.4784], ["O", 0.9652, 0.2624, 0.0718], ["Ga", 0.4899, 0.5497, 0.9697], ["Si", 0.6523, 0.1902, 0.175], ["O", 0.2091, 0.0015, 0.0891], ["N", 0.8889, 0.504, 0.4463], ["O", 0.0198, 0.8652, 0.3454], ["Ga", 0.0667, 1.0, 0.0714], ["Si", 0.9283, 0.9255, 0.2653], ["O", 0.3753, 0.8315, 0.0853], ["Ga", 0.3182, 0.7226, 0.8252], ["Ga", 0.0953, 0.1519, 0.8411], ["Ga", 0.476, 0.1413, 0.9773], ["N", 0.0522, 0.722, 0.7961], ["O", 0.8885, 0.0927, 0.6436], ["O", 0.6151, 0.4759, 0.9522], ["O", 0.3198, 0.2862, 0.1379], ["Si", 0.5901, 0.8114, 0.6161], ["O", 0.1396, 0.8398, 0.5943], ["N", 0.696, 0.5757, 0.2433], ["Ga", 0.0863, 0.6031, 0.6911], ["Ga", 0.6296, 0.4371, 0.2556], ["O", 0.5395, 0.5431, 0.4092], ["Ga", 0.599, 0.6641, 0.3318], ["Ga", 0.7897, 0.1264, 0.359], ["O", 0.3836, 0.2456, 0.339], ["N", 0.8388, 0.8722, 0.7889], ["O", 0.3188, 0.029, 0.6868], ["Si", 0.7282, 0.9478, 0.848], ["O", 0.3609, 0.4549, 0.0201], ["N", 0.8268, 0.9806, 0.3488], ["N", 0.4559, 0.6763, 0.8831], ["O", 0.4994, 0.8863, 0.6802], ["N", 0.5163, 0.1739, 0.1327], ["O", 0.097, 0.6216, 0.5407], ["O", 0.8804, 0.3726, 0.6619], ["O", 0.7409, 0.7231, 0.4008], ["Ga", 0.4394, 0.2416, 0.5202], ["Ga", 0.0382, 0.8958, 0.4899], ["Ga", 0.7211, 0.1833, 0.857], ["O", 0.9764, 0.0222, 0.1872], ["Ga", 0.5683, 0.7656, 0.8385], ["N", 0.5052, 0.1173, 0.574], ["O", 0.0994, 0.5987, 0.3224], ["O", 0.2323, 0.1107, 0.8638], ["O", 0.4611, 0.605, 0.1156], ["N", 0.8029, 0.056, 0.9041], ["O", 0.5757, 0.1404, 0.8598], ["O", 0.0091, 0.093, 0.9627], ["Ga", 0.0542, 0.3589, 0.987], ["Ga", 0.9231, 0.778, 0.0579], ["O", 0.0822, 0.2058, 0.6578], ["Si", 0.5983, 0.4543, 0.489], ["Ga", 0.4227, 0.9868, 0.5875], ["Ga", 0.3769, 0.4896, 0.1747], ["Ga", 0.0956, 0.6394, 0.926], ["Ga", 0.097, 0.5782, 0.1717], ["Si", 0.3162, 0.3264, 0.0061], ["Si", 0.4301, 0.2592, 0.2106], ["O", 0.0627, 0.0407, 0.5177], ["O", 0.3943, 0.9103, 0.4634]]}, "structure_after_r2scan": {"lattice_angstrom": [[12.338, -0.098, -0.358], [-0.098, 11.921, 0.02], [-0.358, 0.02, 12.057]], "sites_fractional": [["O", 0.6494, 0.8764, 0.9051], ["O", 0.8722, 0.2792, 0.2924], ["Si", 0.3121, 0.0133, 0.8087], ["O", 0.8763, 0.8193, 0.1821], ["Ga", 0.7928, 0.5992, 0.335], ["O", 0.2966, 0.2901, 0.5394], ["O", 0.6705, 0.3311, 0.1568], ["Ga", 0.9121, 0.5493, 0.9961], ["Ga", 0.2203, 0.7221, 0.5598], ["O", 0.5183, 0.3693, 0.5398], ["O", 0.5371, 0.7414, 0.5035], ["O", 0.6923, 0.8962, 0.5464], ["Ga", 0.8282, 0.5191, 0.5922], ["Ga", 0.9257, 0.3534, 0.1762], ["O", 0.1699, 0.269, 0.9711], ["Ga", 0.8742, 0.1117, 0.0579], ["O", 0.6625, 0.1686, 0.3075], ["Si", 0.0285, 0.0891, 0.639], ["O", 0.684, 0.5167, 0.567], ["Ga", 0.1515, 0.3282, 0.5899], ["O", 0.2505, 0.6231, 0.1854], ["O", 0.7136, 0.233, 0.7245], ["O", 0.9041, 0.608, 0.6892], ["Ga", 0.8937, 0.7252, 0.7936], ["N", 0.0144, 0.4822, 0.9062], ["O", 0.8977, 0.87, 0.5421], ["Ga", 0.7127, 0.4114, 0.0321], ["O", 0.4712, 0.3775, 0.2122], ["N", 0.1154, 0.3751, 0.4449], ["O", 0.0611, 0.4146, 0.148], ["O", 0.9943, 0.2637, 0.8453], ["Ga", 0.7839, 0.8697, 0.4288], ["Ga", 0.8162, 0.9472, 0.6472], ["O", 0.404, 0.0244, 0.9203], ["O", 0.2484, 0.6599, 0.9502], ["O", 0.7369, 0.1312, 0.1083], ["Ga", 0.3101, 0.9259, 0.0056], ["Ga", 0.8215, 0.3614, 0.4059], ["O", 0.7794, 0.33, 0.9339], ["N", 0.0541, 0.0045, 0.7524], ["Ga", 0.8242, 0.2354, 0.6344], ["O", 0.2455, 0.6693, 0.7039], ["Ga", 0.5933, 0.1355, 0.7126], ["Si", 0.4271, 0.7845, 0.426], ["N", 0.2589, 0.882, 0.8487], ["O", 0.8486, 0.6821, 0.9379], ["Ga", 0.2563, 0.346, 0.3982], ["N", 0.3112, 0.7086, 0.4468], ["Ga", 0.3327, 0.6957, 0.0823], ["O", 0.8432, 0.4709, 0.1059], ["Ga", 0.1258, 0.8624, 0.7535], ["O", 0.6718, 0.3873, 0.3909], ["Ga", 0.0455, 0.5123, 0.4381], ["Ga", 0.989, 0.3982, 0.7709], ["O", 0.4696, 0.7547, 0.3042], ["O", 0.0001, 0.8804, 0.9831], ["O", 0.6917, 0.0109, 0.732], ["O", 0.3038, 0.4674, 0.3188], ["O", 0.3878, 0.2757, 0.9526], ["N", 0.0271, 0.648, 0.0659], ["O", 0.1066, 0.4467, 0.6914], ["Ga", 0.253, 0.6135, 0.3428], ["Ga", 0.9523, 0.9836, 0.865], ["O", 0.6644, 0.734, 0.7015], ["O", 0.8134, 0.2279, 0.4831], ["O", 0.9475, 0.2472, 0.0734], ["Ga", 0.5128, 0.5945, 0.971], ["Si", 0.6464, 0.1907, 0.1763], ["O", 0.2198, 0.9773, 0.1046], ["N", 0.8839, 0.5086, 0.4347], ["O", 0.0234, 0.8803, 0.3389], ["Ga", 0.0811, 0.9878, 0.0717], ["Si", 0.9237, 0.9256, 0.2568], ["O", 0.3961, 0.8271, 0.0737], ["Ga", 0.3193, 0.7295, 0.8308], ["Ga", 0.1105, 0.1624, 0.8536], ["Ga", 0.477, 0.1565, 0.9777], ["N", 0.0539, 0.7209, 0.7996], ["O", 0.8907, 0.0954, 0.6454], ["O", 0.6258, 0.5107, 0.9662], ["O", 0.3072, 0.2426, 0.1497], ["Si", 0.6063, 0.8059, 0.6024], ["O", 0.1371, 0.8442, 0.5933], ["N", 0.6762, 0.5796, 0.233], ["Ga", 0.0855, 0.607, 0.6907], ["Ga", 0.6095, 0.439, 0.2518], ["O", 0.5322, 0.5375, 0.3937], ["Ga", 0.5884, 0.6683, 0.3242], ["Ga", 0.7996, 0.1342, 0.3547], ["O", 0.3907, 0.2358, 0.3512], ["N", 0.8452, 0.8771, 0.7891], ["O", 0.3332, 0.0013, 0.6815], ["Si", 0.7393, 0.9513, 0.8488], ["O", 0.2777, 0.4355, 0.0554], ["N", 0.8271, 0.984, 0.3337], ["N", 0.4641, 0.6908, 0.862], ["O", 0.5165, 0.8719, 0.6734], ["N", 0.5119, 0.167, 0.1387], ["O", 0.0943, 0.6246, 0.5392], ["O", 0.8823, 0.3797, 0.6537], ["O", 0.7355, 0.7299, 0.3881], ["Ga", 0.4394, 0.2415, 0.5144], ["Ga", 0.0357, 0.9045, 0.4885], ["Ga", 0.7359, 0.1989, 0.8791], ["O", 0.9646, 0.022, 0.1647], ["Ga", 0.5703, 0.7823, 0.8104], ["N", 0.5098, 0.1231, 0.5841], ["O", 0.1001, 0.5938, 0.3209], ["O", 0.2445, 0.1236, 0.8267], ["O", 0.444, 0.5902, 0.1038], ["N", 0.8156, 0.0596, 0.9147], ["O", 0.5849, 0.159, 0.8722], ["O", 0.0353, 0.0863, 0.9639], ["Ga", 0.0397, 0.3397, 0.9892], ["Ga", 0.9291, 0.7684, 0.0549], ["O", 0.0829, 0.2132, 0.6622], ["Si", 0.5962, 0.4553, 0.4825], ["Ga", 0.4386, 0.9855, 0.5868], ["Ga", 0.3596, 0.4813, 0.1763], ["Ga", 0.1005, 0.634, 0.9293], ["Ga", 0.1016, 0.5631, 0.1716], ["Si", 0.2884, 0.3042, 0.0265], ["Si", 0.4245, 0.2422, 0.2187], ["O", 0.0558, 0.0523, 0.5172], ["O", 0.4089, 0.9132, 0.4571]]}, "run_times": ["r²SCAN and HSE06 on the channel's crystal in our DFT code (8 atoms): 46 s on 16 vCPUs (Intel Xeon).", "melt, quench and vibrations of the glass with PET-MAD, 6 runs (125 atoms): 1,916 to 2,799 s each on 4 vCPUs (AMD EPYC).", "r²SCAN relaxation of the glass in our DFT code, 6 runs (125 atoms): 270 to 774 s each on 16 vCPUs (AMD EPYC, Intel Xeon).", "levels of the glass in our DFT code, once with HSE06 and twice with dielectric-dependent PBE0, 6 runs (125 atoms): 382 to 780 s each on 16 vCPUs (AMD EPYC).", "melt and quench of the insulator on the channel with PET-MAD, 10 runs (258 atoms): 721 to 1,705 s each on 16 vCPUs (AMD EPYC, Intel Xeon).", "r²SCAN relaxation of the stack in our DFT code, 10 runs (258 atoms): 354 to 701 s each on 16 vCPUs (AMD EPYC, Intel Xeon)."]}